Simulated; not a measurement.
{"formula": "Sn4SbAsTe2", "space_group": "P2/m", "property": "electric field gradients and quadrupole couplings", "method": {"name": "r²SCAN+rVV10", "program": "dft", "known_error": "In our tests on 74 crystals, 83 quadrupole couplings of various elements lay typically 10% from the measured ones, and within 25% four times in five, though small ones can be far off."}, "notes": ["Spin–orbit coupling is left out, which can move the gradients at and beside Sn, Sb and Te. In our tests it moved some heavy elements' by next to nothing, and Bi's in Bi₂Se₃ by over half."], "caution": "Some of these results are doubtful; see the notes after them.", "structure": {"cell": {"a": 7.449, "b": 4.258, "c": 7.585, "beta": 109.12}, "sites": [["Sn", "2m", 0.2658, 0, 0.7732], ["Sn", "2n", 0.2542, 0.5, 0.2307], ["Sb", "1a", 0, 0, 0], ["As", "1e", 0.5, 0.5, 0], ["Te", "1f", 0, 0.5, 0.5], ["Te", "1g", 0.5, 0, 0.5]], "relaxed_in": "r²SCAN+rVV10", "starting_structure": "a calculated one from the Alexandria database"}, "values": {"sites": null}, "ground_state": {"method": "r²SCAN+rVV10", "program": "dft", "energy_above_hull_meV_per_atom": 45, "magnetic_order": "none"}, "notes_on_the_results": {"notes": ["The gradients are for atoms at rest. Vzz is the tensor's principal value of largest size, in 10²¹ V/m², and η its asymmetry. C_Q is the size of eQVzz/h, for ⁷⁵As, which has spin 3/2 and Q = +311 mb (Stone, IAEA, INDC(NDS)-0833, 2021). A site's number counts its element's sites in the structure's order. None is given as a value, since a gradient at As didn't settle.", "The gradient at As didn't settle, since its Vzz of about −1.28 changes by 0.38 on a coarser mesh of k-points.", "Vzz at other sites: Sn1 −2.99, Sn2 +4.24, Sb +2.38, Te1 +6.82, Te2 +7.42.", "At another element's site that isn't called unsure, a coarser mesh of k-points may change the gradient by up to a quarter, or by 0.04 × 10²¹ V/m² where it is small."]}, "run_times": {"this_property": ["r²SCAN+rVV10 single point with electric field gradients, 2 runs (8 atoms): 23 s (864 k-points) and 34 s (1,760 k-points) on 16 vCPUs (AMD EPYC)."]}}